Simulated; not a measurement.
{"formula": "BaSrSi4O4N4", "space_group": "P1", "property": "second-order optical susceptibility", "method": {"name": "r²SCAN perturbation theory to third order, for the electrons at low frequency with the ions held", "program": "The DFT code, with our own scripts for the figures over directions", "known_error": "In our tests on 17 crystals with gaps over 1.5 eV in r²SCAN, a main entry was typically 15% from the one measured with infrared light and at worst 3 times it, in NaNO₂, and small entries were far rougher."}, "notes": ["The response has local fields but no excitons, and keeps r²SCAN's own gap, which is about 4.9 eV on its k-mesh, though a mesh can miss the band edges.", "d is half of χ⁽²⁾, in Voigt's notation with x along a and y in the plane of a and b. Symmetry, and Kleinman's at low frequency, gives the entries that aren't listed, and all change sign in the inverted crystal.", "A powder's d is Kurtz and Perry's root mean square over orientations, which ignores phase matching. The largest d is a size, without its sign.", "Miller's ratio is the powder's d over the cube of the mean linear susceptibility.", "The remaining notes are on the crystal's structure and ground state.", "The gap in r²SCAN is typically 20 to 30% too narrow, by our tests."], "values": {"powder_d_pm_per_V": 0.67, "largest_d_with_pump_and_harmonic_polarised_alike_pm_per_V": 1.06, "light_polarised_for_that_d": "at θ = 89° from z and φ = −51° from x", "d_pm_per_V": {"d22": 0.54, "d31": -0.51, "d23": -0.47, "d16": 0.46, "d33": -0.38, "d13": 0.33, "d12": -0.33, "d32": 0.32, "d14": 0.03, "d11": -0.02}, "refractive_indices_for_light_polarised": {"at θ = 74° from z and φ = 161° from x": 1.805, "at θ = 57° from z and φ = 60° from x": 1.846, "at θ = 38° from z and φ = −87° from x": 1.862}, "miller_ratio_pm_per_V": 0.05}, "structure": {"cell": {"a": 7.294, "b": 7.283, "c": 7.281, "alpha": 82.16, "beta": 80.98, "gamma": 81.03}, "sites": [["Ba", "1a", 0, 0, 0], ["Ba", "1a", 0.1111, 0.9918, 0.474], ["Sr", "1a", 0.1237, 0.47, 0.9653], ["Sr", "1a", 0.9845, 0.5264, 0.5078], ["Si", "1a", 0.4462, 0.6519, 0.2044], ["Si", "1a", 0.4553, 0.1535, 0.7071], ["Si", "1a", 0.4552, 0.5555, 0.606], ["Si", "1a", 0.4639, 0.0611, 0.1043], ["Si", "1a", 0.6446, 0.878, 0.4262], ["Si", "1a", 0.656, 0.3803, 0.9258], ["Si", "1a", 0.6578, 0.7761, 0.8298], ["Si", "1a", 0.661, 0.2815, 0.3327], ["O", "1a", 0.2266, 0.668, 0.1828], ["O", "1a", 0.2336, 0.1782, 0.6967], ["O", "1a", 0.2369, 0.6387, 0.6439], ["O", "1a", 0.2502, 0.1606, 0.1336], ["O", "1a", 0.8608, 0.8371, 0.3371], ["O", "1a", 0.8718, 0.3526, 0.8314], ["O", "1a", 0.8796, 0.3053, 0.3195], ["O", "1a", 0.8802, 0.7854, 0.7993], ["N", "1a", 0.493, 0.8643, 0.2671], ["N", "1a", 0.5046, 0.3628, 0.768], ["N", "1a", 0.5114, 0.4837, 0.384], ["N", "1a", 0.5216, 0.9839, 0.8848], ["N", "1a", 0.5946, 0.1, 0.4995], ["N", "1a", 0.5939, 0.5999, 1.0015], ["N", "1a", 0.601, 0.7184, 0.6216], ["N", "1a", 0.6201, 0.2155, 0.1205]], "relaxed_in": "r²SCAN", "starting_structure": "a calculated one from the Alexandria database"}, "ground_state": {"method": "r²SCAN", "program": "dft", "energy_above_hull_meV_per_atom": 2, "magnetic_order": "none"}, "run_times": {"this_property": ["r²SCAN DFPT Raman tensors and χ⁽²⁾ with their ground state (28 atoms, 3×3×3 k-mesh, further k-points of its own for the field's response): 3.4 min on 16 vCPUs (Intel Xeon)."]}}